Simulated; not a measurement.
{"series": "Exchange of hydroxide, oxide or water for C₄H₄O₄, to give M(IV) with 1 × maleate, at a net charge of 0", "what_changes": "the element M", "about": "These values are gathered from the members' own records, and the series may have further members that aren't given here. A pair of members is compared in the methods that have both. The methods disagree on it if two put it in opposite orders, each by more than any stated margin, and it's otherwise too close to tell if one is within that margin. Signs are counted likewise. A percentage is null where the mean size is within the margin. Agreement between methods doesn't show that they're right.", "quantities": [{"quantity": "log₁₀ K of exchange, with 12 outer waters", "methods_and_checks": ["Single points in def2-TZVPD and SMD water, with any CCSD(T) in a local approximation (DLPNO) and near its basis limit, on B3LYP-D4's structures and vibrations of the lowest forms that a learned potential proposed, at 25 °C. Any CCSD(T) has ωB97M-V's outer waters. All methods share their arrangements, which scatter by about 6 kJ/mol a solute, so small differences between members may be chance. We found too few measured constants of this sort to check it. As a rough guide, this is the check of our binding constants. Against 553 binding constants that were measured, or follow from measured constants, ωB97M-V's values with 12 outer waters were 2.5 powers of ten off on average (50% of their mean size), with a mean error of +1.8.", {"for": ["Ti"], "about": "The local approximation can err more for a metal's oxo ions than for other species. On seven such reactions it was within 0.04 eV of canonical CCSD(T) for four, and off by 1.0, 2.2 and 2.3 powers of ten for the rest, the last being for HMnO₄'s pKa with no outer waters, which it puts at −2.0 against the canonical −4.3 (about 50% off)."}], "members": [{"member": "Ti", "note": "[Ti(OH)₄(H₂O)₂] + C₄H₄O₄ ⇌ [TiO(C₄H₂O₄)(H₂O)₃] + 2 H₂O.", "ωB97M-V": 6.5, "PBE0-D3(BJ)": 6.8, "r²SCAN-D4": 3.9}, {"member": "Zr", "note": "[Zr(OH)₄(H₂O)₂] + C₄H₄O₄ ⇌ [Zr(C₄H₂O₄)(OH)₂(H₂O)₂] + 2 H₂O.", "ωB97M-V": 8.2, "PBE0-D3(BJ)": 8.4, "r²SCAN-D4": 6.3, "CCSD(T)": 9.0}, {"member": "Hf", "note": "[Hf(OH)₄(H₂O)₂] + C₄H₄O₄ + H₂O ⇌ [Hf(C₄H₂O₄)(OH)₂(H₂O)₅].", "ωB97M-V": 9.8, "PBE0-D3(BJ)": 5.7, "r²SCAN-D4": 8.2}]}, {"quantity": "log₁₀ K of exchange, with no outer waters", "methods_and_checks": ["Single points in def2-TZVPD and SMD water, with any CCSD(T) in a local approximation (DLPNO) and near its basis limit, on B3LYP-D4's structures and vibrations of the lowest forms that a learned potential proposed, at 25 °C. Each species' form was chosen by ωB97M-V, allowing for outer waters, and so needn't be its lowest without them, or in another method. We found too few measured constants of this sort to check it. As a rough guide, this is the check of our binding constants. Against 553 binding constants that were measured, or follow from measured constants, ωB97M-V's values with no outer waters were 9.3 powers of ten off on average (185% of their mean size), with a mean error of +9.3.", {"for": ["Ti"], "about": "The local approximation can err more for a metal's oxo ions than for other species. On seven such reactions it was within 0.04 eV of canonical CCSD(T) for four, and off by 1.0, 2.2 and 2.3 powers of ten for the rest, the last being for HMnO₄'s pKa with no outer waters, which it puts at −2.0 against the canonical −4.3 (about 50% off)."}], "members": [{"member": "Ti", "note": "[Ti(OH)₄(H₂O)₂] + C₄H₄O₄ ⇌ [TiO(C₄H₂O₄)(H₂O)₃] + 2 H₂O.", "ωB97M-V": 7.1, "PBE0-D3(BJ)": 7.4, "r²SCAN-D4": 5.5, "LC-ωPBE-D3(BJ)": 9.2}, {"member": "Zr", "note": "[Zr(OH)₄(H₂O)₂] + C₄H₄O₄ ⇌ [Zr(C₄H₂O₄)(OH)₂(H₂O)₂] + 2 H₂O.", "ωB97M-V": 8.8, "PBE0-D3(BJ)": 9.5, "r²SCAN-D4": 8.8, "LC-ωPBE-D3(BJ)": 9.7, "CCSD(T)": 9.6}, {"member": "Hf", "note": "[Hf(OH)₄(H₂O)₂] + C₄H₄O₄ + H₂O ⇌ [Hf(C₄H₂O₄)(OH)₂(H₂O)₅].", "ωB97M-V": 3.9, "PBE0-D3(BJ)": 2.7, "r²SCAN-D4": 5.6, "LC-ωPBE-D3(BJ)": 2.0}]}, {"quantity": "the product's shortest bond from the centre to that ligand, in Å", "methods_and_checks": ["B3LYP-D4 in C-PCM water, with no outer waters. Each species' form was chosen by ωB97M-V, allowing for outer waters, and so needn't be its lowest without them, or in another method."], "members": [{"member": "Ti", "note": "In [TiO(C₄H₂O₄)(H₂O)₃].", "B3LYP-D4": 1.957}, {"member": "Zr", "note": "In [Zr(C₄H₂O₄)(OH)₂(H₂O)₂].", "B3LYP-D4": 2.07}, {"member": "Hf", "note": "In [Hf(C₄H₂O₄)(OH)₂(H₂O)₅].", "B3LYP-D4": 2.15}]}]}